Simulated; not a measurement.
{"formula": "Sr2PoBr2", "space_group": "P-3m1", "property": "relaxed structure and formation energy", "method": {"name": "r²SCAN+rVV10", "program": "our DFT code", "known_error": "On compounds with a large volume per atom in our tests, it missed measured formation enthalpies by 0.06 eV per atom and volumes by 1.7% on average."}, "notes": ["The values with spin–orbit coupling rest on a further run, with no atom moved. All the others leave it out. In our tests on six compounds, our DFT code and VASP differed by 0.01 eV per atom on average in the coupling's effect on the formation energy.", "The hull is built from a list of measured and predicted phases of these elements, in the same method. Most of those were relaxed by a learned potential and then loosely by DFT, which in a few left the potential's cell as it was.", "Without spin–orbit coupling, which lowers free atoms of Tl, Pb, Bi and Po, the cohesive energy is too high.", "The density takes Po's mass number as 209.", "Our list of phases has no other structure of this formula, so none was compared.", "Nearly all the compounds of Po from which the hull is built are copies of like elements' compounds, so a missing competing phase is likelier than usual.", "Polonium has no stable isotope, so this crystal is radioactive.", "Without spin–orbit coupling, the gap in r²SCAN+rVV10 of a compound of Pb, Bi or Po can be far wider than the real one, as it is in PbTe and Bi₂Te₃.", "With spin–orbit coupling a gap in r²SCAN+rVV10 is usually too narrow, so it needn't be nearer the real one than the gap without."], "caution": "Some of these results are doubtful; see the notes after them.", "structure": {"cell": {"a": 4.938, "c": 8.47}, "sites": [["Sr", "2d", "1/3", "2/3", 0.2304], ["Po", "1a", 0, 0, 0], ["Br", "2d", "1/3", "2/3", 0.6291]], "relaxed_in": "r²SCAN+rVV10", "before_relaxation": {"source": "a guess, made by putting other elements into another crystal's structure, with its cell estimated from like compounds, by learned potentials and a fit to DFT's volumes", "space_group": "P-3m1", "cell": {"a": 4.706, "c": 10.079}, "sites": [["Sr", "2d", "1/3", "2/3", 0.2021], ["Po", "1a", 0, 0, 0], ["Br", "2d", "1/3", "2/3", 0.6537]]}}, "values": {"formation_energy_eV_per_atom": -2.135, "energy_above_hull_meV_per_atom": 25, "cohesive_energy_eV_per_atom": 3.99, "band_gap_eV": 3.05, "gap_is_direct": true, "least_direct_gap_eV": 3.05, "density_g_per_cm3": 5.05, "volume_Å3_per_atom": 35.77, "magnetic_order": "none", "formation_energy_with_spin_orbit_eV_per_atom": -2.088, "band_gap_with_spin_orbit_eV": 2.42, "least_direct_gap_with_spin_orbit_eV": 2.42, "dimensions_of_bonding": 3, "is_polar": false, "nearest_neighbours_Å": {"Sr–Br": 3.09, "Sr–Po": 3.45}, "neighbours": {"Sr": "4 Br (3 at 3.09 and 1 at 3.38 Å) and 3 Po at 3.45 Å [SrBr₄, all to one side, with angles of 67 and 106°]", "Po": "6 Sr at 3.45 Å [octahedron]", "Br": "4 Sr (3 at 3.09 and 1 at 3.38 Å)"}, "lowest_mixture_of_other_formulas": [{"formula": "SrBr2", "space_group": "P4/n", "share_of_atoms": 0.6, "formation_energy_eV_per_atom": -2.424, "structure_is_from": "the Materials Project"}, {"formula": "SrPo", "space_group": "Fm-3m", "share_of_atoms": 0.4, "formation_energy_eV_per_atom": -1.764}], "energy_above_that_mixture_meV_per_atom": 25}, "notes_on_the_results": {"notes": ["DFT reaches this structure both by itself and after a learned potential has taken the relaxation's first steps. No distortion of lower symmetry was looked for, except any that an order of spins or orbitals brings, so the crystal may be unstable against one.", "The crystal's relaxation moved far from the starting structure.", "Through its 4 Br, Sr shares edges with 3 Sr, and corners with 6 Sr (Sr–Br–Sr 106°). That count leaves out Po.", "The crystal's strongest bonds, judged by their lengths, formed layers before its relaxation, and now form a three-dimensional network. A bond that joins them, Sr–Br, has shortened from 4.55 to 3.38 Å.", "The formation energy is relative to fcc Sr (ferromagnetic in r²SCAN+rVV10, unlike the real metal; the moments lower that metal by about 8 meV per Sr atom), simple cubic Po and solid Br₂.", "No moments survive from a start with parallel spins.", "The band gap is direct, at Γ."]}, "run_times": {"relaxation_and_ground_state": ["The learned potential PET-MAD, first guess at the structure, which DFT may not use (5 atoms): 12 s on 4 vCPUs (Intel Xeon).", "Our DFT code, r²SCAN+rVV10 single point, 3 runs (5 atoms): from 17 s (36 k-points) to 32 s (75 k-points, spin-polarised) on 4 vCPUs (Intel Xeon), summing to 78 s.", "Our DFT code, r²SCAN+rVV10 relaxation, 4 runs (5 atoms): from 44 s (48 k-points, 5 steps) to 2.2 min (243 k-points, 6 steps) on 4 vCPUs (Intel Xeon), summing to 5.5 min.", "Our DFT code, r²SCAN+rVV10 single point with band energies, 2 runs (5 atoms, 75 k-points): 12 s (bands at 3 k-points) and 34 s (bands at 68 k-points) on 4 vCPUs (Intel Xeon).", "Our DFT code, r²SCAN+rVV10+SOC single point with band energies (5 atoms, 36 k-points, bands at 9 k-points): 68 s on 4 vCPUs (Intel Xeon).", "Our DFT code, r²SCAN+rVV10+SOC single point with band energies (5 atoms, 36 k-points, with a search for the band edges over many further k-points): 74 s on 16 vCPUs (Intel Xeon).", "Together these used 55 vCPU-minutes."]}}